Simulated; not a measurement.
{"material": "amorphous Ta₂O₅ on Si₃Ge", "family": "amorphous insulators on silicon, germanium and other cubic channels", "design": {"channel": "Si3Ge", "host": "Ta", "guest": null, "share": 0.2, "nitrogen": 0}, "what": "one periodic stack of amorphous Ta₂O₅ and Si₃Ge(001), with two interfaces", "formula": "Ta32Ge24O96Si64", "method": "A stack is periodic, with two abrupt interfaces on Si₃Ge(001), and has no native oxide, interlayer, hydrogen or fixed charge. The insulator has just enough extra anions to take the electrons of the faces' cut bonds. The channel is an unstrained, ordered cell of eight atoms, and not a random alloy. The insulator was melted and quenched between the faces by the learned potential PET-MAD, with every mass set to 25 u, under restraints that keep the channel whole, its back bonds free of anions, the anions apart and the film unpolarised. Then r²SCAN relaxed it for up to about eight steps at one k-point, with the channel's inner planes held, and lined up the two sides by the potentials at their atoms. The insulator's edges are medians over 6 cells of the glass alone, which PET-MAD quenched and r²SCAN relaxed. They are from PBE0 with 1/ε∞ of exact exchange, in one snapshot of PET-MAD's zero-point and 300 K vibrations. The channel's edges are HSE06's at r²SCAN's lattice, with the valence edge raised as spin–orbit coupling raises r²SCAN's. The code is our DFT code, but for the channel's lattice and spin–orbit shift and the glass's ε∞, which are VASP's.", "check_against_measurements": {"summary": "This method failed its check, against internal photoemission from one group on 12 channels and photoemission from seven groups on silicon. Between channels, a change in the insulator's conduction edge over the channel's valence edge was 0.68 eV off (root mean square), where 0.5 was allowed and predicting no change gives 0.70. A change of insulator was 0.69 eV off for electrons, against 0.64, and 0.87 for holes, against 0.92. Without silica, both were about twice as far off as predicting no change. Against internal photoemission, the conduction edges of insulators other than silica lay 0.5 eV too low on silicon, on average, and 0.5 eV too high on germanium. Barriers for holes were 0.7 eV too high on average, and Al₂O₃'s and HfO₂'s on silicon 0.9 to 2.3 eV too high. Nine of the alloy channels weren't compared, SiGe among them. The channel's gap, which the barrier for electrons subtracts, is unchecked, as are the density, the permittivity and the bonds.", "properties": {}}, "caveats": ["The potential feels no long-range field, and it sets where the ions near the interface end up, and so the interface's dipole. Melting eight pairs again in r²SCAN moved their mean barriers by up to 0.7 eV, and the standard errors leave that out.", "A stack has a gap if r²SCAN gives it over 0.3 eV at its one k-point. The others are averaged in, and the mean is unsound if they are the majority.", "By our own rule, a cell is partly crystallised if its cations' strongest Bragg peak is over half a perfect crystal's. Glassy ones have 0.15 to 0.4 of it, and some lie between.", "The hybrid's gaps of these glasses can miss those of real films by about 2 eV either way. Silica's is 9.9 eV against a measured 8.9 (Afanas'ev and Stesmans, 2000)."], "against_photoemission": "This very pair wasn't compared. In the check's Ta₂O₅ on Si, the barrier for holes is 0.53 eV above one group's measured value. This design may miss by another amount.", "this_stack": {"electron_barrier_ev": 0.958, "hole_barrier_ev": 3.806, "r2scan_gap_at_one_k_point_ev": 0.916}, "mean_of_all_stacks": {"electron_barrier_ev": 0.82, "hole_barrier_ev": 3.944, "percent_with_a_gap": 90.0}, "partly_crystallised": false, "strongest_bragg_peak_of_the_cations": 0.255, "mean_atom_of_the_channel_faces": {"bonds_to_insulator_anions": 2.062, "bonds_to_insulator_cations": 0.0, "bonds_along_the_face": 0.0, "share_with_under_four_bonds": 0.0}, "largest_force_left_ev_angstrom": 0.09, "quench_ps": 13.8, "structure_from_learned_potential": {"lattice_angstrom": [[10.99, 0.0, 0.0], [0.0, 10.99, 0.0], [0.0, 0.0, 34.089]], "sites_fractional": [["Si", 0.9887, 0.9816, 0.4064], ["Si", 0.2777, 0.2787, 0.3994], ["Si", 0.0323, 0.5333, 0.4122], ["Si", 0.2563, 0.7186, 0.3998], ["Si", 0.501, 0.0391, 0.4052], ["Si", 0.7225, 0.2254, 0.4067], ["Si", 0.477, 0.4769, 0.3945], ["Si", 0.7765, 0.7865, 0.4072], ["Ge", 0.1149, 0.3789, 0.3671], ["Si", 0.3802, 0.1387, 0.3587], ["Ge", 0.132, 0.8717, 0.3661], ["Si", 0.3797, 0.6202, 0.3554], ["Ge", 0.6298, 0.3662, 0.3622], ["Si", 0.8747, 0.1233, 0.3674], ["Ge", 0.6183, 0.8828, 0.3686], ["Si", 0.8819, 0.6335, 0.3693], ["Si", 0.9958, 0.2487, 0.3252], ["Ge", 0.2513, 0.0019, 0.3231], ["Si", 0.0025, 0.7502, 0.3242], ["Ge", 0.243, 0.4946, 0.3209], ["Si", 0.5049, 0.2535, 0.3193], ["Ge", 0.7493, 0.0015, 0.3242], ["Si", 0.5058, 0.7556, 0.3226], ["Ge", 0.7573, 0.506, 0.3253], ["Si", 0.1236, 0.1264, 0.2821], ["Si", 0.3764, 0.3736, 0.2821], ["Si", 0.1236, 0.6264, 0.2821], ["Si", 0.3764, 0.8736, 0.2821], ["Si", 0.6236, 0.1264, 0.2821], ["Si", 0.8764, 0.3736, 0.2821], ["Si", 0.6236, 0.6264, 0.2821], ["Si", 0.8764, 0.8736, 0.2821], ["Si", 0.9986, 0.0014, 0.2427], ["Si", 0.2514, 0.2486, 0.2427], ["Si", 0.9986, 0.5014, 0.2427], ["Si", 0.2514, 0.7486, 0.2427], ["Si", 0.4986, 0.0014, 0.2427], ["Si", 0.7514, 0.2486, 0.2427], ["Si", 0.4986, 0.5014, 0.2427], ["Si", 0.7514, 0.7486, 0.2427], ["Ge", 0.1236, 0.3736, 0.2024], ["Si", 0.3764, 0.1264, 0.2024], ["Ge", 0.1236, 0.8736, 0.2024], ["Si", 0.3764, 0.6264, 0.2024], ["Ge", 0.6236, 0.3736, 0.2024], ["Si", 0.8764, 0.1264, 0.2024], ["Ge", 0.6236, 0.8736, 0.2024], ["Si", 0.8764, 0.6264, 0.2024], ["Si", 0.9986, 0.2486, 0.1612], ["Ge", 0.2514, 0.0014, 0.1612], ["Si", 0.9986, 0.7486, 0.1612], ["Ge", 0.2514, 0.5014, 0.1612], ["Si", 0.4986, 0.2486, 0.1612], ["Ge", 0.7514, 0.0014, 0.1612], ["Si", 0.4986, 0.7486, 0.1612], ["Ge", 0.7514, 0.5014, 0.1612], ["Si", 0.1236, 0.1264, 0.1209], ["Si", 0.3764, 0.3736, 0.1209], ["Si", 0.1236, 0.6264, 0.1209], ["Si", 0.3764, 0.8736, 0.1209], ["Si", 0.6236, 0.1264, 0.1209], ["Si", 0.8764, 0.3736, 0.1209], ["Si", 0.6236, 0.6264, 0.1209], ["Si", 0.8764, 0.8736, 0.1209], ["Si", 0.0, 0.9991, 0.0806], ["Si", 0.2452, 0.2549, 0.0803], ["Si", 0.001, 0.4969, 0.0807], ["Si", 0.2511, 0.7516, 0.0811], ["Si", 0.494, 0.0008, 0.0821], ["Si", 0.759, 0.2453, 0.0813], ["Si", 0.4954, 0.5017, 0.0831], ["Si", 0.7482, 0.7499, 0.081], ["Ge", 0.0984, 0.3513, 0.0372], ["Si", 0.3719, 0.1257, 0.042], ["Ge", 0.1238, 0.8734, 0.0394], ["Si", 0.3724, 0.6226, 0.0424], ["Ge", 0.6196, 0.3675, 0.0467], ["Si", 0.8792, 0.1191, 0.0383], ["Ge", 0.6043, 0.8618, 0.0424], ["Si", 0.8757, 0.6261, 0.0417], ["Si", 0.9926, 0.1464, 0.9803], ["Ge", 0.2408, 0.0166, 0.9972], ["Si", 0.0135, 0.7301, 0.0016], ["Ge", 0.2236, 0.5099, 0.0047], ["Si", 0.521, 0.2247, 0.0062], ["Ge", 0.7168, 0.0061, 0.005], ["Si", 0.5089, 0.7176, 0.9991], ["Ge", 0.7221, 0.5118, 0.0051], ["Ta", 0.4051, 0.5153, 0.8567], ["Ta", 0.8453, 0.7888, 0.7819], ["O", 0.0694, 0.5634, 0.5723], ["O", 0.9009, 0.4258, 0.5238], ["O", 0.3706, 0.2632, 0.6694], ["O", 0.827, 0.1828, 0.6709], ["O", 0.5181, 0.4761, 0.9035], ["O", 0.1633, 0.9692, 0.654], ["O", 0.4511, 0.7753, 0.9596], ["O", 0.153, 0.3706, 0.5171], ["Ta", 0.5956, 0.3607, 0.9304], ["Ta", 0.8754, 0.8988, 0.9266], ["O", 0.5134, 0.0345, 0.8027], ["O", 0.8641, 0.6529, 0.8179], ["O", 0.1771, 0.0396, 0.5791], ["O", 0.1114, 0.6251, 0.9923], ["Ta", 0.3475, 0.8365, 0.9192], ["O", 0.2861, 0.5128, 0.9558], ["O", 0.3738, 0.386, 0.4124], ["O", 0.4803, 0.305, 0.9669], ["O", 0.2646, 0.4937, 0.6304], ["Ta", 0.1582, 0.281, 0.7503], ["O", 0.6213, 0.1309, 0.9882], ["O", 0.0847, 0.1924, 0.6776], ["O", 0.6255, 0.0137, 0.5029], ["O", 0.4695, 0.8019, 0.8114], ["O", 0.0565, 0.4523, 0.6529], ["Ta", 0.7727, 0.0567, 0.634], ["O", 0.0665, 0.0154, 0.7373], ["O", 0.7414, 0.9278, 0.9601], ["O", 0.1442, 0.63, 0.4125], ["Ta", 0.7695, 0.3391, 0.4996], ["O", 0.2577, 0.938, 0.7921], ["O", 0.339, 0.1096, 0.8519], ["O", 0.4668, 0.9114, 0.8834], ["O", 0.9517, 0.0359, 0.952], ["O", 0.0051, 0.924, 0.8851], ["Ta", 0.6547, 0.051, 0.7686], ["O", 0.5555, 0.1648, 0.7355], ["O", 0.776, 0.9952, 0.8848], ["O", 0.4674, 0.1107, 0.5602], ["Ta", 0.5275, 0.6572, 0.7931], ["O", 0.3667, 0.0076, 0.697], ["O", 0.9919, 0.2527, 0.7466], ["O", 0.009, 0.505, 0.458], ["O", 0.6015, 0.9164, 0.7321], ["O", 0.0668, 0.0402, 0.442], ["O", 0.1142, 0.1071, 0.8335], ["O", 0.2433, 0.2055, 0.4387], ["Ta", 0.0603, 0.4955, 0.5147], ["O", 0.1391, 0.2706, 0.8929], ["O", 0.7054, 0.0933, 0.5868], ["O", 0.6128, 0.1302, 0.4197], ["Ta", 0.3369, 0.0029, 0.5617], ["O", 0.0634, 0.4806, 0.9301], ["O", 0.1394, 0.14, 0.9847], ["O", 0.304, 0.973, 0.9506], ["O", 0.2067, 0.394, 0.7141], ["O", 0.0574, 0.6564, 0.878], ["Ta", 0.9368, 0.1248, 0.7096], ["Ta", 0.9907, 0.3439, 0.909], ["O", 0.2478, 0.8824, 0.8647], ["O", 0.4734, 0.6825, 0.502], ["Ta", 0.0992, 0.9416, 0.8412], ["O", 0.1897, 0.6315, 0.5058], ["O", 0.7756, 0.3, 0.4449], ["O", 0.3905, 0.3397, 0.8501], ["Ta", 0.8679, 0.7997, 0.6731], ["O", 0.2327, 0.4851, 0.871], ["O", 0.9785, 0.7014, 0.6469], ["O", 0.9488, 0.2692, 0.956], ["O", 0.4637, 0.7904, 0.6709], ["O", 0.9544, 0.7883, 0.9625], ["O", 0.9377, 0.0806, 0.6113], ["O", 0.179, 0.2532, 0.6131], ["O", 0.8817, 0.8847, 0.4205], ["O", 0.6441, 0.2347, 0.8965], ["O", 0.2202, 0.7258, 0.632], ["Ta", 0.4732, 0.1388, 0.6885], ["Ta", 0.2274, 0.9766, 0.7389], ["O", 0.7256, 0.4261, 0.9583], ["O", 0.6129, 0.6197, 0.9873], ["Ta", 0.3022, 0.7465, 0.493], ["Ta", 0.0995, 0.0999, 0.6246], ["Ta", 0.242, 0.2474, 0.8488], ["O", 0.5764, 0.5657, 0.8367], ["O", 0.9158, 0.9674, 0.6807], ["Ta", 0.2999, 0.8533, 0.6568], ["O", 0.6952, 0.5175, 0.4996], ["O", 0.3732, 0.5706, 0.8055], ["Ta", 0.5777, 0.7619, 0.7097], ["O", 0.6014, 0.0888, 0.6575], ["O", 0.3439, 0.8505, 0.537], ["O", 0.36, 0.6603, 0.8902], ["O", 0.1998, 0.7571, 0.9324], ["O", 0.4857, 0.6449, 0.7371], ["O", 0.2716, 0.0803, 0.5113], ["O", 0.7496, 0.92, 0.7952], ["Ta", 0.898, 0.6254, 0.8707], ["O", 0.6845, 0.7061, 0.7689], ["O", 0.72, 0.709, 0.6844], ["O", 0.8037, 0.0915, 0.7431], ["Ta", 0.7578, 0.1475, 0.8652], ["Ta", 0.4005, 0.9516, 0.8338], ["O", 0.9957, 0.8582, 0.8049], ["Ta", 0.6053, 0.6275, 0.4733], ["Ta", 0.2376, 0.0444, 0.4609], ["O", 0.8047, 0.1934, 0.5228], ["Ta", 0.6307, 0.133, 0.536], ["O", 0.3701, 0.9405, 0.6137], ["O", 0.8984, 0.7796, 0.7298], ["O", 0.7131, 0.7372, 0.4483], ["O", 0.8189, 0.7438, 0.8996], ["O", 0.9017, 0.2268, 0.8732], ["O", 0.2689, 0.1546, 0.7455], ["Ta", 0.1088, 0.5881, 0.6237], ["O", 0.2395, 0.8277, 0.7119], ["O", 0.5424, 0.5389, 0.4329], ["O", 0.7149, 0.1558, 0.8131], ["O", 0.2052, 0.8738, 0.4734], ["Ta", 0.1983, 0.5906, 0.9145], ["O", 0.8743, 0.4598, 0.8842], ["O", 0.3973, 0.0057, 0.4385], ["O", 0.7667, 0.8826, 0.6345], ["Ta", 0.2106, 0.3549, 0.6561], ["O", 0.6063, 0.2977, 0.5138], ["O", 0.3464, 0.7277, 0.4378], ["O", 0.1844, 0.3282, 0.8024]]}, "structure_after_r2scan": {"lattice_angstrom": [[10.99, 0.0, 0.0], [0.0, 10.99, 0.0], [0.0, 0.0, 34.089]], "sites_fractional": [["Si", 0.9901, 0.9813, 0.4051], ["Si", 0.2794, 0.2774, 0.3982], ["Si", 0.0316, 0.5329, 0.4097], ["Si", 0.2549, 0.7176, 0.398], ["Si", 0.5019, 0.0381, 0.4028], ["Si", 0.7227, 0.2231, 0.405], ["Si", 0.4768, 0.4761, 0.393], ["Si", 0.7786, 0.7861, 0.4062], ["Ge", 0.1145, 0.3758, 0.3672], ["Si", 0.3812, 0.1392, 0.3576], ["Ge", 0.1335, 0.8726, 0.3656], ["Si", 0.3799, 0.6198, 0.3545], ["Ge", 0.631, 0.3668, 0.3618], ["Si", 0.8762, 0.1228, 0.367], ["Ge", 0.6176, 0.8798, 0.3688], ["Si", 0.8818, 0.6337, 0.3687], ["Si", 0.9958, 0.2485, 0.3244], ["Ge", 0.2522, 0.0027, 0.3223], ["Si", 0.003, 0.7501, 0.3237], ["Ge", 0.242, 0.4932, 0.3207], ["Si", 0.5059, 0.2545, 0.3187], ["Ge", 0.7488, 0.0009, 0.324], ["Si", 0.5056, 0.755, 0.3219], ["Ge", 0.7579, 0.5067, 0.3244], ["Si", 0.1236, 0.1264, 0.2821], ["Si", 0.3764, 0.3736, 0.2821], ["Si", 0.1236, 0.6264, 0.2821], ["Si", 0.3764, 0.8736, 0.2821], ["Si", 0.6236, 0.1264, 0.2821], ["Si", 0.8764, 0.3736, 0.2821], ["Si", 0.6236, 0.6264, 0.2821], ["Si", 0.8764, 0.8736, 0.2821], ["Si", 0.9986, 0.0014, 0.2427], ["Si", 0.2514, 0.2486, 0.2427], ["Si", 0.9986, 0.5014, 0.2427], ["Si", 0.2514, 0.7486, 0.2427], ["Si", 0.4986, 0.0014, 0.2427], ["Si", 0.7514, 0.2486, 0.2427], ["Si", 0.4986, 0.5014, 0.2427], ["Si", 0.7514, 0.7486, 0.2427], ["Ge", 0.1236, 0.3736, 0.2024], ["Si", 0.3764, 0.1264, 0.2024], ["Ge", 0.1236, 0.8736, 0.2024], ["Si", 0.3764, 0.6264, 0.2024], ["Ge", 0.6236, 0.3736, 0.2024], ["Si", 0.8764, 0.1264, 0.2024], ["Ge", 0.6236, 0.8736, 0.2024], ["Si", 0.8764, 0.6264, 0.2024], ["Si", 0.9986, 0.2486, 0.1612], ["Ge", 0.2514, 0.0014, 0.1612], ["Si", 0.9986, 0.7486, 0.1612], ["Ge", 0.2514, 0.5014, 0.1612], ["Si", 0.4986, 0.2486, 0.1612], ["Ge", 0.7514, 0.0014, 0.1612], ["Si", 0.4986, 0.7486, 0.1612], ["Ge", 0.7514, 0.5014, 0.1612], ["Si", 0.1236, 0.1264, 0.1209], ["Si", 0.3764, 0.3736, 0.1209], ["Si", 0.1236, 0.6264, 0.1209], ["Si", 0.3764, 0.8736, 0.1209], ["Si", 0.6236, 0.1264, 0.1209], ["Si", 0.8764, 0.3736, 0.1209], ["Si", 0.6236, 0.6264, 0.1209], ["Si", 0.8764, 0.8736, 0.1209], ["Si", 0.0003, 0.9989, 0.0803], ["Si", 0.2429, 0.2571, 0.0803], ["Si", 0.0017, 0.4977, 0.0806], ["Si", 0.2507, 0.7522, 0.081], ["Si", 0.4933, 0.001, 0.0823], ["Si", 0.7581, 0.2466, 0.0813], ["Si", 0.4945, 0.5026, 0.0832], ["Si", 0.7479, 0.7501, 0.0813], ["Ge", 0.0936, 0.3501, 0.0362], ["Si", 0.3707, 0.1278, 0.0426], ["Ge", 0.1235, 0.873, 0.0382], ["Si", 0.3702, 0.6224, 0.042], ["Ge", 0.6192, 0.3695, 0.0465], ["Si", 0.8794, 0.1207, 0.0385], ["Ge", 0.6042, 0.8624, 0.0427], ["Si", 0.8763, 0.6271, 0.0418], ["Si", 0.9909, 0.1457, 0.9805], ["Ge", 0.2406, 0.0199, 0.9977], ["Si", 0.0125, 0.7291, 0.0005], ["Ge", 0.2201, 0.5098, 0.0056], ["Si", 0.5203, 0.2249, 0.0069], ["Ge", 0.7164, 0.0078, 0.0063], ["Si", 0.509, 0.7182, 0.0005], ["Ge", 0.7224, 0.5142, 0.0057], ["Ta", 0.4006, 0.5203, 0.8599], ["Ta", 0.8433, 0.7871, 0.7815], ["O", 0.0711, 0.5592, 0.5711], ["O", 0.903, 0.4215, 0.522], ["O", 0.374, 0.2581, 0.6683], ["O", 0.8284, 0.1815, 0.6689], ["O", 0.5144, 0.4793, 0.9049], ["O", 0.166, 0.9656, 0.6535], ["O", 0.4524, 0.7772, 0.9605], ["O", 0.1551, 0.3687, 0.5132], ["Ta", 0.5933, 0.3641, 0.9319], ["Ta", 0.8683, 0.9, 0.9273], ["O", 0.5078, 0.0279, 0.8007], ["O", 0.8608, 0.6528, 0.8173], ["O", 0.1806, 0.0361, 0.5785], ["O", 0.1101, 0.6254, 0.9876], ["Ta", 0.3493, 0.8385, 0.9206], ["O", 0.2829, 0.5104, 0.9558], ["O", 0.3734, 0.3863, 0.4113], ["O", 0.4779, 0.3039, 0.9673], ["O", 0.2665, 0.4888, 0.6288], ["Ta", 0.1582, 0.2766, 0.7489], ["O", 0.6209, 0.1317, 0.9887], ["O", 0.083, 0.1882, 0.6762], ["O", 0.6219, 0.0102, 0.5011], ["O", 0.4589, 0.7987, 0.8105], ["O", 0.0591, 0.4468, 0.6511], ["Ta", 0.7745, 0.049, 0.6333], ["O", 0.0638, 0.0128, 0.7353], ["O", 0.7361, 0.9297, 0.9604], ["O", 0.1437, 0.6293, 0.4111], ["Ta", 0.7697, 0.3361, 0.4983], ["O", 0.2527, 0.936, 0.7911], ["O", 0.3377, 0.1116, 0.8495], ["O", 0.4627, 0.9129, 0.8824], ["O", 0.9497, 0.0342, 0.952], ["O", 0.9957, 0.9259, 0.8838], ["Ta", 0.6517, 0.0508, 0.7688], ["O", 0.5532, 0.1629, 0.7349], ["O", 0.7697, 0.001, 0.8859], ["O", 0.472, 0.1065, 0.5609], ["Ta", 0.5202, 0.6534, 0.794], ["O", 0.3677, 0.0017, 0.6962], ["O", 0.9912, 0.2519, 0.7448], ["O", 0.0088, 0.503, 0.4559], ["O", 0.6024, 0.9147, 0.7311], ["O", 0.0694, 0.0379, 0.441], ["O", 0.1094, 0.1064, 0.8329], ["O", 0.2464, 0.2035, 0.4377], ["Ta", 0.0619, 0.4928, 0.512], ["O", 0.1327, 0.2756, 0.8912], ["O", 0.7093, 0.0845, 0.5859], ["O", 0.6128, 0.129, 0.4184], ["Ta", 0.3394, 0.0007, 0.5598], ["O", 0.0566, 0.4801, 0.9302], ["O", 0.1384, 0.1389, 0.9824], ["O", 0.3058, 0.9759, 0.9509], ["O", 0.208, 0.389, 0.7129], ["O", 0.0476, 0.6606, 0.8797], ["Ta", 0.9333, 0.1236, 0.7086], ["Ta", 0.9834, 0.3444, 0.9089], ["O", 0.2426, 0.8856, 0.8644], ["O", 0.4758, 0.6818, 0.4997], ["Ta", 0.0932, 0.9413, 0.8411], ["O", 0.1896, 0.6287, 0.5039], ["O", 0.7753, 0.2965, 0.4438], ["O", 0.3809, 0.3438, 0.854], ["Ta", 0.8654, 0.7927, 0.6722], ["O", 0.2272, 0.4982, 0.8726], ["O", 0.978, 0.6954, 0.6459], ["O", 0.9444, 0.2665, 0.9554], ["O", 0.4642, 0.7839, 0.6722], ["O", 0.9499, 0.7866, 0.9616], ["O", 0.9402, 0.0706, 0.6107], ["O", 0.1829, 0.248, 0.6122], ["O", 0.8831, 0.8848, 0.4195], ["O", 0.6416, 0.2409, 0.8969], ["O", 0.2227, 0.7205, 0.632], ["Ta", 0.4745, 0.1329, 0.6876], ["Ta", 0.2246, 0.9716, 0.7377], ["O", 0.7258, 0.4297, 0.9581], ["O", 0.6135, 0.6221, 0.9873], ["Ta", 0.3046, 0.7428, 0.4914], ["Ta", 0.1015, 0.0945, 0.624], ["Ta", 0.2377, 0.2474, 0.8482], ["O", 0.5743, 0.5709, 0.8383], ["O", 0.9045, 0.9641, 0.6811], ["Ta", 0.3048, 0.848, 0.6561], ["O", 0.6933, 0.5106, 0.4983], ["O", 0.3713, 0.5643, 0.8067], ["Ta", 0.5798, 0.7559, 0.7115], ["O", 0.6041, 0.0826, 0.6571], ["O", 0.3454, 0.8479, 0.5359], ["O", 0.3599, 0.6658, 0.8917], ["O", 0.1988, 0.7636, 0.9327], ["O", 0.4839, 0.6388, 0.7374], ["O", 0.2778, 0.0771, 0.5102], ["O", 0.7484, 0.9202, 0.7943], ["Ta", 0.8894, 0.6285, 0.8712], ["O", 0.6785, 0.7076, 0.7678], ["O", 0.7185, 0.7032, 0.6837], ["O", 0.8002, 0.0952, 0.7424], ["Ta", 0.7517, 0.1514, 0.8653], ["Ta", 0.3939, 0.9498, 0.8334], ["O", 0.9921, 0.8581, 0.8036], ["Ta", 0.6085, 0.6249, 0.4719], ["Ta", 0.2403, 0.0424, 0.4594], ["O", 0.8049, 0.1882, 0.5215], ["Ta", 0.6341, 0.1277, 0.5349], ["O", 0.3704, 0.9335, 0.6128], ["O", 0.8952, 0.7754, 0.7292], ["O", 0.718, 0.7339, 0.4475], ["O", 0.8089, 0.748, 0.899], ["O", 0.8965, 0.2303, 0.8718], ["O", 0.2677, 0.1498, 0.7433], ["Ta", 0.1094, 0.5843, 0.6224], ["O", 0.2374, 0.8233, 0.7111], ["O", 0.5439, 0.5401, 0.4308], ["O", 0.7055, 0.1549, 0.813], ["O", 0.2093, 0.8722, 0.4725], ["Ta", 0.1898, 0.5943, 0.9177], ["O", 0.8681, 0.4633, 0.8848], ["O", 0.3976, 0.0023, 0.436], ["O", 0.7675, 0.8742, 0.6327], ["Ta", 0.2136, 0.3508, 0.6548], ["O", 0.6069, 0.2909, 0.5135], ["O", 0.3453, 0.726, 0.4362], ["O", 0.1877, 0.3262, 0.8008]]}, "definitions": "The barrier for holes is the channel's valence edge less the insulator's, and that for electrons is the insulator's conduction edge less the channel's. By our own rule, the glass's valence edge passes over one filled level for every 20 anions, which in oxides usually puts it 0.2 to 0.7 eV under the highest, and with nitrogen can put it further. Its conduction edge passes over up to as many empty levels that are spread over fewer than ten atoms.", "run_times": ["r²SCAN and HSE06 on the channel's crystal in our DFT code (8 atoms): 120 s on 16 vCPUs (Intel Xeon).", "melt, quench and vibrations of the glass with PET-MAD, 6 runs (98 atoms): 900 to 1,981 s each on 4 vCPUs (AMD EPYC, Intel Xeon).", "r²SCAN relaxation of the glass in our DFT code, 6 runs (98 atoms): 135 to 507 s each on 16 vCPUs (AMD EPYC, Intel Xeon).", "levels of the glass in our DFT code, once with HSE06 and twice with dielectric-dependent PBE0, 6 runs (98 atoms): 205 to 414 s each on 16 vCPUs (AMD EPYC).", "melt and quench of the insulator on the channel with PET-MAD, 10 runs (216 atoms): 1,011 to 1,139 s each on 16 vCPUs (AMD EPYC).", "r²SCAN relaxation of the stack in our DFT code, 10 runs (216 atoms): 142 to 474 s each on 16 vCPUs (AMD EPYC, Intel Xeon)."]}